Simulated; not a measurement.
{"formula": "ScZn", "space_group": "Pm-3m", "property": "pair of antisites", "of": {"defect": "Sc and Zn on each other's sites", "charge": 0}, "method": {"name": "r²SCAN supercell, relaxed in a fixed cell", "program": "dft", "known_error": "It wasn't checked against measurement; in our tests larger cells changed it by up to 0.52 eV, and may change it by more where the two atoms aren't neighbours or leave their sites."}, "notes": ["Two nearby atoms of unlike elements, from among Sc and Zn, were exchanged in a supercell of 54 atoms that repeats every 10.0 Å, and all atoms were relaxed in the fixed cell."], "values": {"energy_to_exchange_two_nearby_atoms_eV": 2.12}, "structure": {"cell": {"a": 3.33}, "sites": [["Sc", "1a", 0, 0, 0], ["Zn", "1b", 0.5, 0.5, 0.5]], "relaxed_in": "r²SCAN", "starting_structure": "a measured one from the Crystallography Open Database"}, "ground_state": {"method": "r²SCAN", "program": "dft", "energy_above_hull_meV_per_atom": 0, "magnetic_order": "none"}, "notes_on_the_results": {"notes": ["The pair is Sc–Zn (2.88 Å), whose exchange takes 2.12 eV.", "The mean distance to the atoms that were nearest to each site goes from 2.88 to 2.81 Å with Zn on Sc's site (7 Zn and 1 Sc, which end at 2.62 to 2.87 Å) and from 2.88 to 3.01 Å with Sc on Zn's site (1 Zn and 7 Sc, which end at 2.85 to 3.24 Å).", "A learned potential (PET-OMat) gave DFT its first guess, and found no other low minimum by pushing the atoms around this pair, leaving aside any in which it goes back."]}, "run_times": {"this_property": ["The learned potential PET-OMat, relaxations of a supercell with an antisite pair (54 atoms, 1 defect position): 24 s on 16 vCPUs (AMD EPYC).", "r²SCAN relaxation in a fixed cell, 2 runs (54 atoms, 3×3×3 k-mesh, 4 steps): 31 to 35 s each on 16 vCPUs (AMD EPYC).", "r²SCAN single point, 3 runs (54 atoms): from 58 s (3×3×3 k-mesh, spin-polarised) to 71 s (128 k-points) on 16 vCPUs (AMD EPYC), summing to 3.2 min.", "r²SCAN single point, 2 runs (2 atoms): 4 s (9×9×9 k-mesh) and 6 s (3,456 k-points) on 4 vCPUs (AMD EPYC).", "Together these used 76 vCPU-minutes.", "Its runs, timed or not, include those on the perfect crystal."]}}